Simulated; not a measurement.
{"formula": "K3ScU2S6", "space_group": "C2/m", "property": "band gap", "method": {"name": "HSE06, without phonons or spin–orbit coupling", "program": "dft", "known_error": "We have no test on such magnets, and in our tests on four magnetic dioxides of actinides HSE06 missed the measured gap by 0.3 eV on average."}, "notes": ["The least direct gap is taken within one spin.", "HSE06 with spin–orbit coupling isn't set up here for magnets.", "Spin–orbit coupling, which is left out, splits a partly filled f shell, and may change this gap markedly.", "Coordinates of k are in the reciprocal axes of the conventional cell.", "The remaining notes are on the crystal's structure and ground state.", "A partly filled 5f shell has several states in r²SCAN, and a calculation can end in one that is up to 0.1 eV per atom above the lowest, with another gap and another ranking of the magnetic orders.", "The ground state's moments on uranium are the spins alone, without the orbital moments that spin–orbit coupling brings. The real moments on uranium, and their order, may be quite different, or they may vanish.", "r²SCAN puts the filled 5f levels of uranium too high and the empty ones too low, which can close a gap, and then makes its magnetic order unreliable.", "r²SCAN+rVV10 can give a metal moments that are too large, or that the real one lacks, and can choose the wrong order."], "caution": "The crystal's structure or ground state is in some doubt; see the notes after the results.", "values": {"band_gap_eV": 0.4, "gap_type": "indirect", "valence_top_at": "Γ", "conduction_bottom_at": "zone-boundary point k = (0.5, 0.5, −0.5)", "least_direct_gap_eV": 0.6, "least_direct_gap_at": "zone-boundary point k = (0.5, 0.5, −0.5)", "band_gap_with_spin_orbit_eV": null}, "structure": {"cell": {"a": 6.978, "b": 12.082, "c": 7.634, "beta": 107.8}, "sites": [["K", "2a", 0, 0, 0], ["K", "4g", 0, 0.3317, 0], ["Sc", "2d", 0, 0.5, 0.5], ["U", "4h", 0, 0.1673, 0.5], ["S", "4i", 0.2507, 0, 0.7037], ["S", "8j", 0.2263, 0.3418, 0.7037]], "relaxed_in": "r²SCAN+rVV10", "starting_structure": "a calculated one from the Alexandria database"}, "ground_state": {"method": "r²SCAN+rVV10", "program": "dft", "energy_above_hull_meV_per_atom": 17, "band_gap_eV": 0.0, "band_gap_with_spin_orbit_eV": 0.0, "magnetic_order": "ferromagnetic", "kind_of_order_is_decided_in_this_method": false}, "notes_on_the_results": {"notes": ["Both edges belong to the majority spin.", "The remaining notes are on the crystal's structure and ground state.", "The magnetic order is undecided, since the lowest states are too close to rank with confidence.", "The ground state's bands, in r²SCAN+rVV10, touch or overlap only slightly, and that functional can close a real gap."]}, "run_times": {"this_property": ["HSE06 single point with band energies, 2 runs (12 atoms, 63 k-points, spin-polarised): 75 min (bands at 7 k-points) and 1.7 h (bands at 9 k-points) on 16 vCPUs (Intel Xeon).", "HSE06 single point with band energies (12 atoms, 63 k-points, bands at 9 k-points, spin-polarised): 6.6 min on 32 vCPUs (Intel Xeon).", "PBEsol+U single point, 2 runs (12 atoms, 12 k-points, spin-polarised): 11 s to 1.7 min each on 4 vCPUs (AMD EPYC).", "PBEsol+U search for the lowest filling of the orbitals (12 atoms, 12 k-points, spin-polarised, light settings): 94 s on 4 vCPUs (AMD EPYC).", "Together these used 51 vCPU-hours."]}}